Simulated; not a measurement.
{"formula": "CsAu3S2", "space_group": "P-3m1", "property": "refractive index and optical absorption", "method": {"name": "r²SCAN+rVV10 by independent particles, moved to HSE06's gap, without excitons, local fields, phonons or spin–orbit coupling", "program": "dft", "known_error": "In our tests on 54 crystals with direct gaps over 1.2 eV, it missed the refractive index measured below the gap by 3% on average, while Abbe numbers were about a quarter too high, and absorption near the edge was often only half the measured."}, "notes": ["The onsets share the error of HSE06's gap. In our tests on 150 semiconductors to which it gave 1 to 4 eV, HSE06 missed the measured gap by 0.3 eV on average, and was up to about 1 eV too narrow in ionic ones.", "The remaining notes are on the crystal's structure and ground state.", "The gap in r²SCAN+rVV10 is typically 20 to 30% too narrow, by our tests.", "With spin–orbit coupling a gap in r²SCAN+rVV10 is usually too narrow, so it needn't be nearer the real one than the gap without."], "caution": "Some of these results are doubtful; see the notes after them.", "values": {"refractive_index_at_long_wavelengths": 2.44, "electronic_permittivity": 5.95, "refractive_index_at_589_nm": 2.64, "refractive_index_at_589_nm_by_polarisation": {"across c": 2.74, "along c": 2.41}, "birefringence_at_long_wavelengths": 0.226, "birefringence_at_589_nm": 0.329, "abbe_number": null, "onset_of_direct_absorption_at_1_per_μm_eV": 2.71, "onset_above_band_gap_eV": 0.09, "onset_of_direct_absorption_at_10_per_μm_eV": 3.26, "direct_absorption_at_589_nm_per_μm": 0, "efficiency_of_an_ideal_solar_cell_0.5_μm_thick_by_direct_absorption_percent": 8.2}, "structure": {"cell": {"a": 6.218, "c": 4.984}, "sites": [["Cs", "1a", 0, 0, 0], ["Au", "3f", 0.5, 0, 0.5], ["S", "2d", "1/3", "2/3", 0.2021]], "relaxed_in": "r²SCAN+rVV10", "starting_structure": "a measured one from the Crystallography Open Database"}, "ground_state": {"method": "r²SCAN+rVV10", "program": "dft", "energy_above_hull_meV_per_atom": 0, "magnetic_order": "none"}, "notes_on_the_results": {"notes": ["Every transition is moved up by 0.53 eV, which makes the least direct gap 2.70 eV, as in HSE06. The band gap in HSE06 is 2.62 eV, and without phonons nothing is absorbed between the two.", "The transition across r²SCAN+rVV10's least direct gap, at A, is allowed: its Kane energy 2|p|²/m is 3.63 eV, as a mean over polarisations (5.0 across c and 0.98 along c). Several states lie at each end, and the Kane energy is summed over those at one end.", "The polarisations' onsets lie close together: their spread, from where one reaches 1 per μm to where all do, is 0.06 eV.", "Up to 10 eV, the mean ε₂, smoothed, has peaks of 7.2 at 3.7 eV, 6.8 at 5.1 eV, 8.0 at 5.8 eV and 4.8 at 8.8 eV.", "The mean index rises by 0.2150 from 656 to 486 nm, for an Abbe number of 7.6, which doesn't count, since the crystal absorbs at or near those wavelengths.", "Sunlight (AM1.5G) offers 4.8 mA/cm² above the band gap of 2.62 eV, of which a film 500 nm thick on a mirror, with no reflection at its front, absorbs 3.8 by direct transitions. With only the radiative loss of a perfect absorber with that gap, a film's efficiency would be 8.2%.", "Spin–orbit coupling, which is left out, narrows the least direct gap by 0.30 eV, and may move the onsets by as much. A solar cell's efficiency could be far from this one.", "The remaining notes are on the crystal's structure and ground state.", "Learned potentials relaxed some other structures of this formula and put them higher, and DFT didn't calculate them, so one may still be lower."]}, "run_times": {"this_property": ["HSE06 single point with band energies (6 atoms, 80 k-points, bands at 3 k-points): 12 s on 16 vCPUs (AMD EPYC).", "r²SCAN+rVV10 single point with independent-particle optics, 2 runs (6 atoms, 150 k-points): 10 s (1 k-point for the optics, 12 empty bands) and 3.4 min (31 empty bands) on 4 vCPUs (AMD EPYC).", "Together these used 17 vCPU-minutes."]}}